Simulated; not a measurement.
{"formula": "CoFeAm2O6", "space_group": "P2_1/c", "property": "orbital make-up of the electronic states", "method": {"name": "r²SCAN+U (U = 2.3 eV on Co and 2.5 eV on Fe), with Löwdin's projections of the states", "program": "our DFT code", "known_error": "In our tests on eleven compounds of Cr to Ni, VASP's U, which acts on other orbitals than our DFT code's, gave the d states 1 to 9 points more of the valence edge, in one made the lowest empty state another band's, and moved the d states' centre up by up to 0.4 eV and the anion's p down by up to 0.6 in the five where those were compared, while another choice of orbitals often changes a share by 10 to 60% of itself."}, "notes": ["Our DFT code projects the states on free atoms' orbitals, made orthogonal by Löwdin's method, and our own script averages over energy, so counts and shares are approximate.", "A shell's centre is the mean energy of the middle 80% of its filled states, over all its element's atoms, and its marks are the means around their 10% and 90% points. Its count includes its share of the bonds, so a formally empty shell has one too.", "What a shell has below the lowest energy that is counted, as in the 2s bands of N, O and F, is left out, so its count can be short.", "Energies are from the valence-band top, and states are counted down to −12 eV. A shell may have gaps between its marks, so its centre is a mean and needn't be a level. Weight in a distant band can pull a mark far out, and the centre too.", "The U lowers the filled states of the shell that it acts on and raises the empty ones, so these figures depend on its size.", "In reality the 5f states of Am are much changed by spin–orbit coupling and by correlation, which are left out, so their figures are only a rough guide.", "The shares of the highest filled and the lowest empty state are means over any states that are degenerate with them. Those within 0.3 eV can differ, since a flatter band nearby can outweigh that state.", "The rest of the states lies in shells that aren't named, such as most elements' outer s, or in no orbital, as between the atoms. Most metals' empty p shells aren't projected on, so their neighbours' counts and shares take in part of that weight.", "The d shell of Am is wide enough to take in part of the neighbours' states, so its weight in the filled states can be too high.", "The remaining notes are on the crystal's structure and ground state.", "Nearly all the compounds of Am from which the hull is built are copies of like elements' compounds, so a missing competing phase is likelier than usual.", "A partly filled 5f shell has several states in r²SCAN, and a calculation can end in one that is up to 0.1 eV per atom above the lowest, with another gap and another ranking of the magnetic orders. In our tests against measurement, r²SCAN bound trivalent americium too weakly, by about 0.8 eV for each Am atom, and tetravalent by 0.4. So it can make americium divalent where it really isn't.", "The ground state's moments on americium are the spins alone, without the orbital moments that spin–orbit coupling brings. In trivalent americium, the usual kind, the orbital moment cancels the spin, so americium may really have no moment.", "r²SCAN puts the filled 5f levels of americium too high and the empty ones too low, so the real gap may be much wider than r²SCAN's, as it was by 1.5 to 2 eV in our tests of three dioxides.", "The ground state's two gaps alone don't show whether spin–orbit coupling has inverted the bands.", "With spin–orbit coupling a gap in r²SCAN+U is usually too narrow, unless the bands are inverted, so it needn't be nearer the real one than the gap without.", "r²SCAN+U can choose the wrong magnetic order, or give one to a crystal that really has none."], "caution": "The crystal's structure or ground state is in some doubt; see the notes after the results.", "values": {"filled_shells": {"Co 3d": {"electrons_per_atom": 7.1, "centre_eV": -3.97, "lower_mark_eV": -6.3, "upper_mark_eV": -2.2}, "Fe 3d": {"electrons_per_atom": 5.7, "centre_eV": -7.04, "lower_mark_eV": -8.3, "upper_mark_eV": -3.0}, "Am 6d": {"electrons_per_atom": 1.2, "centre_eV": -4.93, "lower_mark_eV": -7.0, "upper_mark_eV": -2.5}, "Am 5f": {"electrons_per_atom": 6.2, "centre_eV": -1.01, "lower_mark_eV": -2.7, "upper_mark_eV": -0.4}, "O 2p": {"electrons_per_atom": 4.9, "centre_eV": -4.36, "lower_mark_eV": -6.8, "upper_mark_eV": -2.3}}, "shares_within_0.3_eV_of_the_valence_band_top_percent": {"Am 5f": 78, "O 2p": 16, "Fe 3d": 2, "Am 6d": 2, "Co 3d": 1, "the rest": 2}, "shares_within_0.3_eV_of_the_conduction_band_bottom_percent": {"Am 5f": 79, "O 2p": 10, "Fe 3d": 5, "Co 3d": 2, "Am 6d": 1, "the rest": 2}, "shares_of_the_highest_filled_state_percent": {"Am 5f": 75, "O 2p": 23, "Am 6d": 1, "the rest": 2}, "shares_of_the_lowest_empty_state_percent": {"Am 5f": 86, "O 2p": 7, "Fe 3d": 4, "Am 6d": 1, "the rest": 2}, "other_spins_edge_below_the_valence_band_top_eV": 1.66, "other_spins_edge_above_the_conduction_band_bottom_eV": 0.7, "top_and_bottom_have_opposite_spins": false}, "structure": {"cell": {"a": 5.376, "b": 5.437, "c": 9.387, "beta": 124.95}, "sites": [["Co", "2a", 0, 0, 0], ["Fe", "2d", 0.5, 0, 0.5], ["Am", "4e", 0.2463, 0.0392, 0.7493], ["O", "4e", 0.1581, 0.2001, 0.4682], ["O", "4e", 0.2647, 0.6909, 0.4654], ["O", "4e", 0.3147, 0.0143, 0.2455]], "relaxed_in": "r²SCAN+U (U = 2.3 eV on Co and 2.5 eV on Fe)", "starting_structure": "a guess, made by putting other elements into another crystal's structure, with its cell estimated from like compounds, by learned potentials and a fit to DFT's volumes"}, "ground_state": {"method": "r²SCAN+U", "program": "our DFT code", "energy_above_hull_meV_per_atom": 82, "magnetic_order": "ferrimagnetic"}, "notes_on_the_results": {"notes": ["The remaining notes are on the crystal's structure and ground state.", "Two compounds that might be among its lowest competing phases, Co₅Am₆O₁₅ (structure by analogy, space group R32, with 26 atoms in its primitive cell) and Co₃Am₄O₁₀ (structure by analogy, space group P2_1/c, with 68 atoms in its primitive cell), went uncalculated, so the energy above the hull may be too low.", "The electrons with a U may settle in several states, and this is the lowest that a search found in this cell."]}, "run_times": {"this_property": ["Our DFT code, r²SCAN+U single point with density of states (20 atoms, 144 k-points, 880-point k-mesh for the density of states, spin-polarised): 3.6 min on 16 vCPUs (Intel Xeon)."]}}